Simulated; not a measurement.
{"formula": "YMgNi2Ga2", "space_group": "P-3m1", "property": "optical response and colour of a metal", "method": {"name": "r²SCAN", "program": "dft", "known_error": "In our tests on 21 metals, its reflectance near 633 nm missed the measured one by 4 percentage points in the median, but by 19 to 28 in copper, TiN and AuAl₂, and in an earlier test by 38 in VN."}, "notes": ["The spectrum is that of independent particles, without local fields or spin–orbit coupling. The free electrons' damping isn't calculated, but taken as 0.1 eV. The transitions between bands are smeared by 0.1 eV, and their lifetimes, which would smooth peaks and dips, are left out.", "A reflectance is a flat surface's at normal incidence, and the colour is that of its mirror reflection in daylight. They and ε are means over polarisations. The film is free-standing and has that mean ε, and the sunlight is AM1.5G. The sphere is far smaller than the wavelength, and a value for a range is a mean over photon energy.", "The lowest plasmon is taken as the first energy at which ε₁ rises through zero with an ε₂ under 2, or under 5 if that zero is sharp. The strongest peak of energy loss can lie far higher. Over 8 eV ε₁ often grazes zero, so the plasmon can be many eV wide, and another zero could have counted. Its energy hasn't been tested against measurement."], "values": {"unscreened_plasma_energy_of_free_electrons_eV": 5.15, "least_unscreened_plasma_energy_over_polarisations_eV": 3.52, "polarisation_of_plasmon_and_onset": "across c", "lowest_plasmon_eV": 14.14, "interband_onset_eV": null, "reflectance_percent": {"450 nm": 44, "550 nm": 54, "633 nm": 61, "650 nm": 62}, "permittivity_at_633_nm": {"ε1": -7.8, "ε2": 13}, "interband_ε2": {"0.5 eV": 44, "0.75 eV": 39, "1 eV": 25, "1.25 eV": 24, "1.5 eV": 20, "2 eV": 12, "3 eV": 9.6, "5 eV": 9.0}, "plasmonic_quality_−ε1/ε2_at_633_nm": 0.61, "colour_CIELAB": {"L*": 79, "a*": 4, "b*": 10, "C*": 11}, "sunlight_absorbed_by_an_opaque_piece_percent": 37, "daylight_through_a_10_nm_film_percent": 38, "width_of_hyperbolic_range_eV": 0.0, "absorption_of_a_small_sphere_in_water_um2_per_um3": {"400 to 700 nm": 24, "700 to 1350 nm": 5.2}, "mean_interband_ε2_from_800_to_2500_nm": 30}, "structure": {"cell": {"a": 4.163, "c": 6.638}, "sites": [["Y", "1a", 0, 0, 0], ["Mg", "1b", 0, 0, 0.5], ["Ni", "2d", "1/3", "2/3", 0.3213], ["Ga", "2d", "1/3", "2/3", 0.71]], "relaxed_in": "r²SCAN", "starting_structure": "a calculated one from the Alexandria database"}, "ground_state": {"method": "r²SCAN", "program": "dft", "energy_above_hull_meV_per_atom": 37, "magnetic_order": "none"}, "notes_on_the_results": {"notes": ["The free electrons' plasma energy is 5.15 eV (5.8 across c and 3.5 along c). The plasmon is given for light polarised across c, where the crystal conducts best. That polarisation's ε₁ first rises through zero at 4.32 eV, but with an ε₂ of 6.6 that is too damped to count as a plasmon. The lowest zero that is sharp, or has little loss, is the plasmon at 14.14 eV.", "Up to 8 eV, the mean ε₂ of the transitions between bands has a local peak of 9.2 at 4.9 eV. For light polarised across c, the ε₂ of the transitions between bands is already over 1 at 0.3 eV, the lowest energy that is looked at, so no onset is given. A clear window, in which it stays under 1 just above the plasmon, is looked for only where the plasmon lies under 5 eV.", "At 633 nm, depending on the polarisation, it reflects 59% across c and 66% along c, a contrast of 7 points.", "The absorption of a small sphere of it in water has no strong, clear peak between 0.5 and 5 eV, but rises to 55 μm² per μm³ by 5 eV. The sphere's plasmon needs ε₁ near −3.5 and a small ε₂.", "From 3.18 eV to 4.11 eV, ε₁ is negative for one polarisation and positive for another, and that is the widest of several such stretches. But to count as hyperbolic it has to be larger in size than ε₂ in both, and no such range is 0.05 eV wide. Within that stretch it comes nearest at 3.96 eV, where ε is −1.3 + 7.9i across c and 1.5 + 9.3i along c."]}, "run_times": {"this_property": ["r²SCAN single point with independent-particle optics (6 atoms, 756 k-points, 90 bands, k·p interpolation between the k-points): 56 s on 4 vCPUs (AMD EPYC)."]}}